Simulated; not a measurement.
{"formula": "Pd2Al3", "space_group": "P-3m1", "property": "lattice thermal conductivity", "of": {"temperature_K": 600}, "method": {"name": "the phonons' Boltzmann equation with three-phonon, four-phonon and isotope scattering but none by electrons, and wave-like tunnelling between branches, on forces from r²SCAN", "program": "The DFT code, phono3py 4.13 and FourPhonon 1.3, with our own scripts for the force constants", "known_error": "In our test on six metals, against the lattice's part in published calculations that have the electrons' scattering, three came within 15% and three were about 2 to 4 times too high, and four carbides and nitrides that we checked for their high values were 4 to 9 times too high."}, "notes": ["The conductivity is a mean over directions, for the perfect lattice as it is at 0 K, whether or not that survives to this temperature.", "The force constants were fitted to the forces in 114 randomly displaced supercells, without the long-range forces of Born charges, which need a gap.", "In r²SCAN the crystal has no gap, or one of under 0.1 eV. Heat that electrons carry, which is most of a good metal's, is left out, and so is their scattering of phonons. In our test, InAs, InSb and black phosphorus, whose calculated gaps are under 0.1 eV, came within 13% of their measured conductivities. Cu, TiC and θ-TaN came within 15% of the lattice's part in published calculations that have that scattering, but W was 4 times as high. Al was about 2 to 3.5 times as high as published even without it.", "The strongest bonds set the cubic forces' share, which says little of a loosely held atom.", "The carriers' medians are weighted by the heat that each mode carries, and that of the free path needn't be the product of the other two. These medians follow whichever modes still carry the heat, so more scattering can raise them.", "Branches are counted from the lowest at each wavevector.", "The phonons' mesh has 2,475 wavevectors, and a listed mode's share of the heat is that of all its equivalent wavevectors together. The modes nearest Γ also stand for the longer waves that the mesh misses, so their shares, and those of the lowest frequencies, depend on the mesh.", "Tunnelling between branches is in the conductivity, and is left out of the shares of the heat and of the medians. Tunnelling isn't calculated again for any figure in grains, with one isotope or without four-phonon scattering.", "The grains' walls are taken to scatter every phonon.", "The heat capacity and the diffusivity too are the vibrations' alone.", "The supercells' electrons are smeared by 0.2 eV, which weakens any anomaly that comes from the Fermi surface.", "Wavevectors q are in the reciprocal axes of the conventional cell."], "structure": {"cell": {"a": 4.223, "c": 5.149}, "sites": [["Pd", "2d", "1/3", "2/3", 0.1568], ["Al", "1a", 0, 0, 0], ["Al", "2d", "1/3", "2/3", 0.6459]], "relaxed_in": "r²SCAN", "starting_structure": "a calculated one from the Materials Project"}, "values": {"conductivity_W_per_m_K": 4.3, "conductivity_by_axis_W_per_m_K": {"a": 4.2, "b": 4.2, "c": 4.5}, "isotopically_pure_conductivity_W_per_m_K": 4.3, "conductivity_in_100_nm_grains_W_per_m_K": 2.8, "lattice_thermal_diffusivity_mm2_per_s": 1.7, "isochoric_heat_capacity_MJ_per_m3_K": 2.54, "heat_carriers": {"median_free_path_nm": 35, "median_speed_km_per_s": 3.3, "median_lifetime_ps": 9.7, "percent_of_heat_capacity_that_carries_half_the_heat": 0.54}, "frequency_below_which_heat_is_carried_cm-1": {"50%": 59, "90%": 117}, "percent_of_heat_by_frequency_cm-1": {"0 to 20": 12, "20 to 40": 19, "40 to 60": 19, "60 to 80": 17, "80 to 100": 14, "100 to 120": 9, "120 to 140": 3, "140 to 160": 2, "over 160": 4}, "percent_of_heat_by_branch": {"1": 33, "2": 27, "3": 32, "4": 2, "5": 2, "6": 1, "7 to 15": 3}, "modes_that_carry_the_most_heat": [{"branch": 1, "at": "q = (1/15, 0, 0)", "equivalent_wavevectors": 6, "frequency_cm-1": 20, "speed_km_per_s": 3.3, "lifetime_ps": 110, "percent_of_heat": 6.4}, {"branch": 3, "at": "q = (1/15, 0, 0)", "equivalent_wavevectors": 6, "frequency_cm-1": 36, "speed_km_per_s": 5.9, "lifetime_ps": 29, "percent_of_heat": 5.3}, {"branch": 3, "at": "q = (1/15, 0, 1/11)", "equivalent_wavevectors": 6, "frequency_cm-1": 51, "speed_km_per_s": 5.8, "lifetime_ps": 23, "percent_of_heat": 3.7}, {"branch": 3, "at": "q = (0, 1/15, 1/11)", "equivalent_wavevectors": 6, "frequency_cm-1": 52, "speed_km_per_s": 5.9, "lifetime_ps": 22, "percent_of_heat": 3.5}, {"branch": 2, "at": "q = (0, 0, 1/11)", "equivalent_wavevectors": 2, "frequency_cm-1": 20, "speed_km_per_s": 3.3, "lifetime_ps": 130, "percent_of_heat": 2.8}, {"branch": 1, "at": "q = (0, 0, 1/11)", "equivalent_wavevectors": 2, "frequency_cm-1": 20, "speed_km_per_s": 3.3, "lifetime_ps": 130, "percent_of_heat": 2.8}, {"branch": 2, "at": "q = (1/15, 0, 0)", "equivalent_wavevectors": 6, "frequency_cm-1": 20, "speed_km_per_s": 3.3, "lifetime_ps": 47, "percent_of_heat": 2.8}, {"branch": 3, "at": "q = (1/15, 1/15, 1/11)", "equivalent_wavevectors": 12, "frequency_cm-1": 70, "speed_km_per_s": 5.3, "lifetime_ps": 11, "percent_of_heat": 2.5}], "heat_capacity_weighted_anharmonic_linewidth_percent_of_frequency": 3.1, "cubic_forces_at_classical_thermal_displacements_percent_of_harmonic": 25, "four_phonon_percent_of_heat_carrying_phonons_scattering": 9, "tunnelling_percent_of_conductivity": 3}, "ground_state": {"method": "r²SCAN", "program": "dft", "energy_above_hull_meV_per_atom": 0, "magnetic_order": "none"}, "notes_on_the_results": {"notes": ["The conductivity would be 10% higher without four-phonon scattering, and 1% lower in the relaxation-time approximation.", "Our own correction for the longest sound waves, which phono3py's mesh samples poorly, gives 14% of the conductivity.", "A separate calculation of its harmonic spectrum, by frozen waves, found no imaginary mode at its own wavevectors."]}, "run_times": {"this_property": ["Drawing of randomly displaced supercells: 1 s on 4 vCPUs (Intel Xeon).", "r²SCAN single point, 116 runs: from 5 s (20 atoms, 48 k-points) to 60 s (30 atoms, 96 k-points) on 16 vCPUs, summing to 26 min.", "r²SCAN single point, 2 runs (20 atoms, 45 k-points): 13 to 32 s each on 4 vCPUs.", "phono3py and FourPhonon, phonon Boltzmann transport with three-phonon scattering and randomly sampled four-phonon processes, after a fit of force constants to given forces (5 atoms, 2,475 three-phonon q-points): 2.5 min on 16 vCPUs (Intel Xeon).", "Together these used 7.7 vCPU-hours."]}}